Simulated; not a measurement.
{"formula": "CoBr2", "space_group": "P-3m1", "property": "the electronic and static permittivities, Born charges and optical vibrations at Γ", "method": {"name": "the dielectric response, starting from the crystal as relaxed in r²SCAN+U+rVV10 (U = 2.3 eV on Co)", "program": "our DFT code", "run_in": "PBEsol+U", "as_run": ["Perturbation theory here doesn't take r²SCAN+U+rVV10 with spin, so the crystal was relaxed again in PBEsol+U, with a U of 3.32 eV on Co. Its cell is then 2.1% larger, and its gap on the k-mesh is 1.90 eV."], "by_quantity": ["birefringence: PBEsol+U, of the electrons alone, at long wavelengths, on the crystal relaxed again in that, with a U of 3.32 eV on Co; in size", "electronic permittivity, static permittivity: PBEsol+U, on the crystal relaxed again in that, with a U of 3.32 eV on Co", "refractive index: PBEsol+U, of the electrons alone, at long wavelengths, on the crystal relaxed again in that, with a U of 3.32 eV on Co"], "in_general": "Perturbation theory gives the electronic permittivity and Born charges, without dispersion corrections. Where it can't take the ground state's functional, the crystal is relaxed in another. Harmonic vibrations give the ions' part. Against measurements, r²SCAN's electronic permittivity was typically 5% off (HSE06's 2%), at worst 31% high or 66% low, and the top frequency 3%. Across 120 crystals, r²SCAN's static permittivity was typically 4% off below 20, and 21% above. Our DFT code gives the electrons' response and force constants. A repeat uses VASP. Our own scripts take slopes where VASP gives only forces or Berry phases, impose symmetry and sum rules, find the modes, and apply Gonze and Lee's formulas.", "caveats": ["In our tests on other crystals, without a U, PBEsol's electronic permittivity was typically 10% above measurement, and more at narrow gaps."]}, "notes": ["Our DFT code calculated the response to a field and the vibrations at Γ by perturbation theory in PBEsol+U, for the relaxed crystal, in its magnetic order."], "structure": {"cell": {"a": 3.745, "c": 6.101}, "sites": [["Co", "1a", 0, 0, 0], ["Br", "2d", "1/3", "2/3", 0.2356]], "relaxed_in": "r²SCAN+U+rVV10 (U = 2.3 eV on Co)", "starting_structure": "a calculated one from the Materials Project"}, "values": {"electronic_permittivity": 4.5, "static_permittivity": 6.4, "refractive_index": 2.122, "birefringence": 0.346, "lowest_optical_vibration_at_Γ_in_cm⁻¹": 100, "highest_vibration_at_Γ_without_the_longitudinal_shift_in_cm⁻¹": 201, "highest_vibration_at_Γ_with_the_longitudinal_shift_in_cm⁻¹": 219}, "notes_on_the_results": {"notes": ["Perturbation theory here doesn't take r²SCAN+U+rVV10 with spin, so the crystal was relaxed again in PBEsol+U, with a U of 3.32 eV on Co. Its cell is then 2.1% larger, and its gap on the k-mesh is 1.90 eV. In our tests on other crystals, without a U, PBEsol's electronic permittivity was typically 10% above measurement, and more at narrow gaps.", "Electronic permittivity ε∞, with the ions held: 4.98 in the plane of a and b and 3.55 along c, with a mean of 4.50. Well below the gap and above the vibrations, the mean gives a refractive index of 2.122, and the birefringence is 0.346, with the lower index for a field along c.", "Born charges in e, as means over directions: Co +1.90 (principal values +1.06, +2.32 and +2.32), Br −0.95 (principal values −1.16, −1.16 and −0.53).", "Static permittivity, with the ions free and the cell held: 7.54 in the plane of a and b and 3.97 along c, with a mean of 6.35. Of the 1.85 that the ions add to the mean, 1.71 comes from the vibration at 178 cm⁻¹ (kinetic energy 73% Co and 27% Br). The polar vibrations' mean frequency, weighted by what each adds and taken over inverse squares, is 180 cm⁻¹.", "Optical vibrations at Γ, without the longitudinal shift, in cm⁻¹: 100 (×2), 154, 178* (×2), 201*. Those marked * are infrared-active. The lowest one's kinetic energy is 100% Br, and the highest one's 73% Co and 27% Br. With the field that a long polar wave brings, the highest frequency in any direction is 219 cm⁻¹."]}, "run_times": {"this_calculation": ["Our DFT code, PBEsol+U single point, 4 runs (6 atoms, spin-polarised): from 4 s to 6 s (both of those: 72 k-points) on 4 vCPUs (Intel Xeon), summing to 18 s.", "Our DFT code, PBEsol+U search for the lowest filling of the orbitals, 2 runs (6 atoms, 36 k-points, spin-polarised, light settings): 3 to 9 s each on 4 vCPUs (Intel Xeon).", "Our DFT code, PBEsol+U relaxation, 2 runs (6 atoms, spin-polarised): 33 s (72 k-points, 11 steps) and 43 s (300 k-points, 4 steps) on 4 vCPUs (Intel Xeon).", "Our DFT code, PBEsol+U single point with band energies, 2 runs (6 atoms, 300 k-points, spin-polarised): 8 s (bands at 17 k-points) and 12 s (bands at 62 k-points) on 4 vCPUs (Intel Xeon).", "Our DFT code, PBEsol+U DFPT Γ-point phonons, permittivity and Born charges with their ground state (6 atoms, 144 k-points, 192-point k-mesh for the field's response in a reduced basis, spin-polarised): 2.1 min on 16 vCPUs (Intel Xeon).", "Together these used 43 vCPU-minutes."]}}